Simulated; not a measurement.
{"film": "amorphous In–Ga oxide (In:Ga = 1:5)", "atoms_in_a_cell": {"In": 12, "Ga": 60, "O": 108}, "method": "Plane-wave PAW calculations in our DFT code, on periodic amorphous cells of about 72 metal atoms, which a learned potential quenched and r²SCAN relaxed. The other methods are single points there, and the nuclei are at rest. DD-PBE0 has 1/ε∞ of exact exchange, and HISS is a double range-separated hybrid. DD-RSH-CAM has Thomas and Fermi's range here, counting the d shells, which isn't fitted to ε(q) as the published method's is. In the gaps that share is 0.298 and that range 1.29 Å⁻¹, while for ε∞ DD-PBE0's share is 1.11 over r²SCAN's ε∞ of the cell. The structures are from the one k-point (¼, ¼, ¼), and the levels and masses from a 2×2×2 mesh that includes Γ. Permittivities are by perturbation theory, with the field on a shifted 2×2×2 mesh. The middle of the smooth cutoff is at 540 eV, or 510 in the hybrids and 570 in TASK, and the ageing's trials were at 330.", "film's_making": "The film is modelled by 8 cubic, periodic and stoichiometric cells of 180 atoms, with no surface and no hydrogen of their own. A learned potential cooled each from a melt, at 10 K/ps from 1,900 to 700 K, at no pressure. r²SCAN relaxed the cells to zero pressure, though a cube keeps a shear stress of about 1 GPa, and aged them: it put a vacancy (neutral, and +2) or a proton at each O, or a hydride beside each metal atom, relaxed, undid that and relaxed again, and kept any form that was over 0.04 eV lower with no O–O or metal–metal bond. A wider search can still find lower ones. A sputtered or ALD film isn't made so, and its structure may differ.", "definitions": "The gap is from the highest filled level to the lowest empty one. The former is a localised tail state, so it isn't a Tauc gap. An edge's zero is the electrostatic potential within 0.5 Å of the O nuclei, less the free atom's, as a mean. It depends on the PAW datasets, so only changes between films in one method mean anything. Those aren't band offsets, since the zero moves with O's neighbours, as a core level does. The mass is the mean of three at the conduction band's minimum, with no carriers. The ions' part is harmonic and at fixed strain, and one soft mode can raise it greatly, so a film's is its cells' median. A metal atom is bonded to each O within 2.65 Å for In, 2.4 for Ga and 2.5 for Zn. The number of atoms that a state is spread over is the inverse of the sum of their shares' squares. Bragg strength is the mean of the three largest |⟨exp(ik·r)⟩|², and crystal-like atoms are counted by Steinhardt's q₆, each for the more ordered of the cations and the anions. A cell that passed 0.35 or 25% was dropped.", "known_errors": "In one cell of InGaZnO₄, Γ alone gave gaps within 0.05 eV (1.1%) of this mesh's in r²SCAN, TASK, HSE06, PBE0, DD-RSH-CAM and G₀W₀, and finer meshes raised r²SCAN's ε∞ by 0.4%. G₀W₀'s gap there, at Γ, was 21% wider from HSE06 than from r²SCAN. Before any ageing, eight cells of InGaZnO₄ that were three times as large had mean gaps at Γ 11 ± 4% narrower in r²SCAN and 7 ± 2% in HSE06 than eight of this size (with standard errors). So the gap isn't converged in size, probably since a larger cell holds a deeper tail state. In r²SCAN those cells were 1.3 ± 0.8% denser, and their mean bonds 0.1 to 0.2% longer. For ten cells drawn at random across the films, r²SCAN in VASP (at 600 eV, with its own PAW datasets) gave gaps at Γ 1.2 to 2.7% narrower than our DFT code's, and pressures of 0.8 to 1.1 GPa, which our DFT code's stiffnesses turn into 0.8 to 1.2% more volume. With harder datasets, at 750 eV and Γ alone, one of them had −0.6 GPa.", "lab_check": "Against measured films, r²SCAN's densities of InGaZnO₄, In₂O₃ and Ga₂O₃ were 2.3% off and the peaks of six bond lengths 0.9% (root mean squares), within our bars of 5 and 2%. Ten measured gaps, of eight compositions from In:Ga:Zn 1:0:1 to Ga₂O₃, were compared with the nearest of ours. On average HSE06's were 21% too narrow, which misses our bar of 15%, r²SCAN's 56%, TASK's 25% and those of G₀W₀ on r²SCAN 6%, while HISS's were 8% too wide, DD-PBE0's 9% and DD-RSH-CAM's 34%. A measured gap is an extrapolated onset, which leaves out the tail states that set these. HSE06's changes with composition were off by 18% of the measured changes (0.14 eV), within our bar of 50%. With no bar set, for InGaZnO₄ and Ga₂O₃ the root of DD-PBE0's ε∞ was 3 to 5% under the refractive index at 620 to 980 nm, and that ε∞ with the ions' part was 1 and 10% over the static permittivity. The masses and edges weren't checked.", "cell": 1, "structure_in_r²SCAN": {"cube's_side_Å": 12.9709, "positions_Å": ["In 2.326 4.087 8.181", "In 10.971 10.468 4.745", "In 4.218 6.334 6.974", "In 11.534 10.875 9.437", "In 7.174 6.095 8.595", "In 4.888 0.937 3.507", "In 5.926 3.409 1.473", "In 2.758 8.249 2.321", "In 7.016 8.296 2.243", "In 8.923 4.831 2.168", "In 6.657 8.793 6.284", "In 0.608 1.089 8.052", "Ga 1.394 8.270 6.593", "Ga 2.867 0.682 5.704", "Ga 10.357 4.592 12.037", "Ga 8.737 10.977 6.919", "Ga 12.674 5.072 10.353", "Ga 5.886 2.890 7.929", "Ga 7.288 2.938 4.674", "Ga 3.966 0.232 8.853", "Ga 0.844 2.943 5.112", "Ga 5.725 12.139 6.358", "Ga 6.481 8.116 11.536", "Ga 4.773 6.315 3.622", "Ga 6.547 12.825 0.168", "Ga 11.358 8.602 7.308", "Ga 12.834 5.796 7.239", "Ga 9.653 0.526 3.732", "Ga 9.846 7.650 3.511", "Ga 0.235 3.056 0.349", "Ga 1.704 1.876 10.760", "Ga 11.858 7.769 0.331", "Ga 11.309 4.405 4.909", "Ga 7.688 10.076 9.725", "Ga 8.067 0.953 6.410", "Ga 3.274 8.536 11.976", "Ga 3.481 10.011 6.812", "Ga 5.967 1.703 10.916", "Ga 2.425 10.447 9.977", "Ga 2.044 6.950 9.503", "Ga 2.550 11.097 3.814", "Ga 11.886 5.506 1.899", "Ga 9.068 8.979 12.437", "Ga 3.992 1.249 0.356", "Ga 7.271 11.271 3.917", "Ga 2.796 3.814 2.215", "Ga 9.086 1.942 0.578", "Ga 4.997 11.000 1.720", "Ga 12.761 7.757 3.601", "Ga 11.133 12.661 6.876", "Ga 11.764 2.111 2.618", "Ga 10.493 2.741 7.625", "Ga 0.838 11.143 6.867", "Ga 9.577 10.708 2.000", "Ga 3.835 3.829 5.515", "Ga 11.318 2.078 10.782", "Ga 8.509 3.237 9.859", "Ga 12.765 10.744 12.088", "Ga 8.905 0.273 9.372", "Ga 0.026 10.500 1.934", "Ga 4.690 6.247 0.557", "Ga 3.754 3.865 11.294", "Ga 7.589 6.141 4.846", "Ga 1.635 5.898 12.747", "Ga 1.193 0.321 0.801", "Ga 10.148 7.488 10.098", "Ga 6.814 4.962 11.617", "Ga 4.987 11.110 11.309", "Ga 0.123 12.923 4.194", "Ga 1.581 5.767 4.538", "Ga 9.552 6.091 6.855", "Ga 9.515 12.094 11.838", "O 7.818 10.269 5.355", "O 7.762 5.502 6.625", "O 5.237 1.601 9.152", "O 7.159 3.955 8.802", "O 7.780 1.607 10.314", "O 6.632 6.500 10.602", "O 6.263 5.262 0.365", "O 8.318 11.691 10.399", "O 0.890 9.069 2.851", "O 4.320 4.959 2.136", "O 1.103 6.167 10.915", "O 8.932 9.212 2.818", "O 1.335 1.233 4.578", "O 9.207 10.671 0.211", "O 5.875 7.385 7.592", "O 2.175 10.333 5.466", "O 12.432 11.793 5.538", "O 2.593 5.205 6.168", "O 2.271 3.611 10.209", "O 7.843 4.509 4.007", "O 12.534 12.035 8.078", "O 0.122 4.596 8.610", "O 11.312 6.791 6.996", "O 12.783 9.362 0.344", "O 10.269 9.883 6.606", "O 8.583 8.692 10.634", "O 8.411 0.261 0.033", "O 2.324 0.866 9.338", "O 9.761 12.332 5.584", "O 10.358 4.253 6.530", "O 2.138 3.954 3.968", "O 10.631 5.285 3.474", "O 12.959 9.437 6.870", "O 5.051 5.146 5.034", "O 11.942 3.663 1.553", "O 9.130 7.132 5.258", "O 1.667 12.798 6.782", "O 4.417 3.836 7.377", "O 2.936 12.823 0.746", "O 5.538 12.783 1.838", "O 3.447 2.072 11.780", "O 3.575 12.504 4.346", "O 2.203 10.386 8.088", "O 0.632 10.749 10.479", "O 11.304 7.484 2.111", "O 5.592 3.644 11.046", "O 9.038 1.550 7.866", "O 1.670 4.203 0.783", "O 9.169 6.704 8.640", "O 4.016 11.558 9.698", "O 0.800 1.539 12.341", "O 3.472 10.223 2.441", "O 8.546 4.476 11.242", "O 0.441 1.640 1.839", "O 11.289 10.739 2.663", "O 9.915 1.755 2.227", "O 0.039 4.787 5.673", "O 5.835 10.959 0.083", "O 5.847 1.752 0.046", "O 5.196 10.364 6.429", "O 6.086 9.692 10.586", "O 12.303 3.803 11.666", "O 3.017 6.860 3.814", "O 7.362 12.431 7.240", "O 10.991 5.835 10.635", "O 12.103 2.879 4.308", "O 8.727 1.701 4.843", "O 0.375 6.048 3.055", "O 12.841 6.222 0.329", "O 11.150 8.807 9.156", "O 1.596 2.632 6.845", "O 0.919 7.130 8.028", "O 6.273 10.190 2.822", "O 6.258 7.450 4.510", "O 7.997 3.340 1.053", "O 3.231 8.182 6.719", "O 3.304 10.355 11.824", "O 4.290 0.064 7.033", "O 3.949 2.079 5.079", "O 10.315 0.459 10.637", "O 6.710 2.296 6.351", "O 10.565 8.035 12.046", "O 8.295 6.723 2.770", "O 9.897 11.955 8.247", "O 4.875 7.758 12.358", "O 0.101 11.845 0.551", "O 11.688 1.477 7.027", "O 3.341 5.849 8.862", "O 10.221 5.449 0.664", "O 6.353 12.686 4.699", "O 3.881 2.338 1.892", "O 11.490 0.433 3.537", "O 11.299 8.447 4.476", "O 0.734 7.301 5.230", "O 12.901 1.796 9.880", "O 6.262 2.437 3.276", "O 7.752 9.749 7.959", "O 11.051 11.021 11.424", "O 5.715 12.866 11.415", "O 10.341 3.152 9.445", "O 2.426 7.564 0.377", "O 2.628 8.501 10.239", "O 7.526 8.242 0.134", "O 8.707 12.051 2.980", "O 3.494 5.372 12.313", "O 10.229 2.630 12.269", "O 5.011 7.441 2.061", "O 0.998 11.751 3.055"], "greatest_shear_stress_from_being_held_cubic_GPa": 1.0}, "network_in_r²SCAN": {"percent_of_atoms_by_their_number_of_bonds": {"In": {"5": 50, "6": 50}, "Ga": {"4": 50, "5": 43, "6": 7}, "O": {"2": 1, "3": 83, "4": 16}}, "bonds'_quartiles_Å": {"In–O": [2.088, 2.136, 2.214], "Ga–O": [1.853, 1.886, 1.947]}, "percent_of_linked_polyhedra_that_share": {"a corner": 83, "an edge": 16, "a face": 1}, "radius_of_a_cell's_widest_void_to_the_nuclei_Å": 2.5, "Bragg_strength": 0.13, "percent_of_crystal-like_atoms": 4, "mean_Bader_charges_e": {"In": 1.97, "Ga": 1.97, "O": -1.32}}, "edge_states_in_HSE06": {"highest_filled": {"atoms_that_it_is_spread_over": 11, "percent_on": {"In": 1, "Ga": 5, "O": 94}}, "lowest_empty": {"atoms_that_it_is_spread_over": 148, "percent_on": {"In": 14, "Ga": 32, "O": 53}}}, "values": {"gap, in eV": {"r²SCAN": 2.09, "TASK": 3.21, "HSE06": 3.2, "HISS": 4.18, "DD-PBE0": 4.38, "DD-RSH-CAM": 5.11, "G₀W₀ on r²SCAN": 3.79}, "valence edge against a reference at the O atoms, in eV": {"r²SCAN": -10.31, "TASK": -10.85, "HSE06": -11.08, "HISS": -12.12, "DD-PBE0": -11.84, "DD-RSH-CAM": -12.57}, "conduction edge against a reference at the O atoms, in eV": {"r²SCAN": -8.22, "TASK": -7.64, "HSE06": -7.89, "HISS": -7.94, "DD-PBE0": -7.46, "DD-RSH-CAM": -7.46}, "electron's effective mass, in m₀": {"r²SCAN": 0.271, "TASK": 0.327, "HSE06": 0.288}, "optical permittivity ε∞": {"r²SCAN": 3.7, "DD-PBE0": 3.38}, "ions' part of the static permittivity": {"r²SCAN": 7.6}, "density, in g/cm³": {"r²SCAN": 5.55}, "mean In–O bond, in Å": {"r²SCAN": 2.174}, "mean Ga–O bond, in Å": {"r²SCAN": 1.91}, "mean number of bonds of In": {"r²SCAN": 5.5}, "mean number of bonds of Ga": {"r²SCAN": 4.57}, "mean number of bonds of O": {"r²SCAN": 3.15}}, "ageing_in_r²SCAN": {"trials": 524, "of_which_lowered_the_cell": 4, "lower_forms_taken": 4, "each_cell's_fall_in_energy_eV": [0.57], "like_trials_afterwards_at_random_sites": 24, "falls_of_over_0.04_eV_in_those": []}, "note_on_the_runs": "A run of the ageing, or of its test, holds dozens to hundreds of relaxations, of which only the longest gives the steps and atoms below. A figure in a warning there is one run's.", "run_times": ["anneals by molecular dynamics, and relaxations with a learned potential, and not DFT, 7 runs (180 atoms): 139 to 1,118 s each on one shared H100.", "r²SCAN relaxation of the atoms and the volume, in our DFT code (180 atoms): 60 s on 16 vCPUs (AMD EPYC).", "r²SCAN relaxations that age the cell, in our DFT code, 2 runs (179 to 180 atoms): 642 to 1,217 s each on one H200.", "r²SCAN relaxation of the atoms and the volume, in our DFT code (180 atoms): 11 s on one H200.", "permittivities by perturbation theory, in r²SCAN and then DD-PBE0, in our DFT code (180 atoms): 184 s on one H200.", "single points in r²SCAN, TASK, HSE06, HISS, DD-PBE0, DD-RSH-CAM, with the search for lower states, in our DFT code (180 atoms): 213 s on one H200.", "G₀W₀ on r²SCAN, in our DFT code (180 atoms): 37 s on one H200.", "effective masses by perturbation theory, in r²SCAN, TASK and HSE06, in our DFT code (180 atoms): 29 s on one H200.", "r²SCAN relaxations that test the cell's ageing, in our DFT code (179 atoms): 95 s on one H200."]}